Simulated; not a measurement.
{"formula": "Cs2Na3I5", "space_group": "C2/m", "property": "Bader charges", "method": {"name": "r²SCAN+rVV10, with Bader's analysis of the density", "program": "our DFT code", "known_error": "In our tests on over 100 crystals, our DFT code's and VASP's mean charges of an element differed by 0.01 e in the median, and by about 0.3 e at most, in perchlorates, where our DFT code's match a calculation with all the electrons."}, "notes": ["A Bader charge is not an oxidation state: in a salt it's usually smaller, and in an alloy it also counts how the atoms share the space.", "Our own script averages the atoms' charges, and gives any maximum of the density on a bond between two like atoms of a non-metal or metalloid to those atoms.", "The values leave out spin–orbit coupling.", "The remaining notes are on the crystal's structure and ground state.", "The gap of a halide in r²SCAN+rVV10 is typically 25 to 35% too narrow, by our tests.", "With spin–orbit coupling a gap in r²SCAN+rVV10 is usually too narrow, so it needn't be nearer the real one than the gap without."], "caution": "The crystal's structure or ground state is in some doubt; see the notes after the results.", "structure": {"cell": {"a": 17.171, "b": 4.889, "c": 12.235, "beta": 124.85}, "sites": [["Cs", "4i", 0.1732, 0, 0.7684], ["Na", "2a", 0, 0, 0], ["Na", "4i", 0.3852, 0, 0.6231], ["I", "2d", 0, 0.5, 0.5], ["I", "4i", 0.1902, 0, 0.3123], ["I", "4i", 0.4197, 0, 0.0864]], "relaxed_in": "r²SCAN+rVV10", "starting_structure": "a calculated one from the Alexandria database"}, "values": {"mean_charges_e": {"Cs": 0.81, "Na": 0.87, "I": -0.85}, "mean_basin_volumes_Å3": {"Cs": 40.4, "Na": 10.9, "I": 59.8}}, "ground_state": {"method": "r²SCAN+rVV10", "program": "our DFT code", "energy_above_hull_meV_per_atom": 33, "magnetic_order": "none"}, "notes_on_the_results": {"notes": ["The basins leave out 2% of the cell, where the density is under 0.001 electrons per bohr³.", "The remaining notes are on the crystal's structure and ground state.", "Learned potentials relaxed some other structures of this formula and put them higher, and DFT didn't calculate them, so one may still be lower."]}, "run_times": {"this_property": ["Our DFT code, r²SCAN+rVV10 single point with Bader charges (10 atoms, 108 k-points): 10 s on 16 vCPUs (Intel Xeon)."]}}